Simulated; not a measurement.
{"material": "amorphous Si₈₅H₈C₇ at 2.114 g/cm³", "nominal_atomic_percent": {"C": 7.0, "H": 8.0, "Si": 85.0}, "how_its_cells_were_made": "Learned potentials (NEPs) cooled 6 melts of about 105 atoms (starting temperature 2400 to 2500 K) at 5.3 to 89 K/ps, at the stated density. Of several coolings of each, the amorphous one of lowest energy was annealed by the learned potential PET-MAD. The amorphous ones were 5 from NEP89 and 1 from the NEP fitted to PBEsol. VASP, in r²SCAN+rVV10 without spin, then relaxed each glass's atoms at 0 K. Springs hindered gas molecules from forming while it was hot. The density is an input. So fast a quench leaves far more dangling bonds than a real film has, and the composition may really crystallise or unmix.", "cells": 6, "density": {"method": "It's an input.", "g_per_cm3": 2.11}, "pressure": {"method": "The static pressure at that density, in r²SCAN+rVV10 by our DFT code.", "known_error": "It was within 1.5 GPa of VASP's in 19 films. It depends on the quench, and isn't a prediction of a deposited film's stress.", "gpa": -2.6}, "thermal_conductivity": {"method": "Calculated by the harmonic theory of Allen and Feldman, in r²SCAN+rVV10 without spin, by our plane-wave PAW DFT code. That relaxed each cell's atoms again at its volume, to 0.003 eV/Å, and found its force constants by perturbation theory, at 500 eV and the k-point (¼, ¼, ¼). They were interpolated to 4×4×4 wavevectors. The long-ranged forces of the Born charges are left out in every cell, where the filled and empty levels at that k-point, which may be a defect's, lie within 0.5 eV, and the levels there are smeared by 0.05 eV. A mode's diffusivity sums its couplings to the others by the heat flux, and we gave that sum's delta function a Gaussian's standard deviation of 1.1 meV, which is four spacings of the lower half of the modes. The modes have Bose–Einstein statistics, and the structure is frozen at every temperature. Anharmonicity, the long free paths of sound waves, any electrons' heat and a film's interfaces are left out.", "known_error": "It failed its check, and can read far too low. For 17 films of silicon nitride, silicon and carbon at room temperature, it gave a median 0.7 of the measured value, and 0.4 to 1.0 for eight in ten. It told them apart no better than one constant does. Hydrogenated silicon came out at a third of the measured value, and a bulk diamond-like carbon at under a tenth. Three carbon films read 0.8 to 1.5 at room temperature, and 0.4 to 0.9 at 100 K.", "numerical_tests": "In tests on ten networks' cells, more k-points moved the value at 300 K by 1% or less, and the Born charges' forces by up to 3%. Twice the atoms raised silicon's by 11%. VASP's force constants, with our own sum, agreed within about 1% in one cell.", "cautions": ["Some of these results are doubtful; see the notes after them."], "at_300_k_w_per_m_k": 0.64, "its_standard_error_over_the_cells": 0.009, "by_cell_at_300_k_w_per_m_k": {"1": 0.599, "2": 0.662, "3": 0.639, "4": 0.655, "5": 0.635, "6": 0.648}, "thermal_diffusivity_at_300_k_mm2_per_s": 0.397, "by_temperature_w_per_m_k": {"100 K": 0.391, "150 K": 0.51, "200 K": 0.577, "250 K": 0.616, "300 K": 0.64, "400 K": 0.666, "500 K": 0.679, "600 K": 0.687}, "notes_on_the_results": {"cautions": ["In cell 2, halving or doubling the Gaussian changes the value at 300 K by 10%.", "In every cell, halving or doubling the Gaussian changes the value at 100 K by 10 to 16%."]}}, "minimum_thermal_conductivity": {"method": "Cahill and Pohl's formula, for comparison, with the speeds of sound from Voigt's averages of VASP's r²SCAN+rVV10 elastic constants. For those a learned potential proposed how the ions follow a strain.", "known_error": "For 17 films, the value at 300 K was a median 0.75 of the measured one, and 0.55 to 1.5 for eight in ten. It told them apart no better than one constant does.", "longitudinal_and_transverse_speeds_km_per_s": [7.22, 4.36], "at_300_k_w_per_m_k": 1.0, "at_high_temperature_w_per_m_k": 1.2}, "thermodynamics": {"method": "Our harmonic sums over the same r²SCAN+rVV10 modes of our DFT code, at constant volume.", "known_error": "They weren't checked against measurements. They leave out anharmonicity, expansion, the glass transition and the configurational entropy.", "heat_capacity_j_per_g_k": {"100 K": 0.304, "150 K": 0.479, "200 K": 0.608, "250 K": 0.698, "300 K": 0.761, "400 K": 0.84, "500 K": 0.884, "600 K": 0.912}, "vibrational_entropy_at_300_k_j_per_k_and_mole_of_atoms": 19.0, "zero_point_energy_mev_per_atom": 75.7}, "vibrations": {"method": "Our sums over the same harmonic r²SCAN+rVV10 modes and Allen–Feldman diffusivities of our DFT code, with the cells pooled. A participation ratio is 1 where all atoms share a mode's energy equally.", "known_error": "They weren't checked against measurements. In four cells of various glasses, VASP's wavenumbers agreed within about 5 cm⁻¹ (root mean square). So small a cell describes the lowest band poorly, and overstates a localised mode's participation ratio.", "columns": ["per cent of the modes", "their mean diffusivity in mm²/s", "per cent of the conductivity at 300 K", "their mean participation ratio at Γ"], "by_wavenumber_per_cm": {"0 to 200": [28.8, 0.678, 62.8, 0.49], "200 to 400": [31.0, 0.36, 31.6, 0.41], "400 to 600": [28.4, 0.084, 5.5, 0.24], "600 to 800": [5.8, 0.008, 0.1, 0.03], "800 to 1000": [2.0, 0.003, 0.0, 0.02], "1000 to 1200": [0.4, 0.001, 0.0, 0.03], "1200 to 1400": [0.5, 0.0, 0.0, 0.02], "1400 to 1600": [0.3, 0.001, 0.0, 0.03], "1600 to 1800": [0.1, 0.0, 0.0, 0.01], "2000 to 2200": [1.6, 0.001, 0.0, 0.01], "2800 to 3000": [0.5, 0.0, 0.0, 0.01], "3000 to 3200": [0.4, 0.0, 0.0, 0.02]}}, "run_times": ["r²SCAN+rVV10 relaxation, perturbation theory and Allen–Feldman sums in our DFT code, 6 runs (103 to 108 atoms): 1,376 to 1,814 s each on 16 vCPUs (AMD EPYC)."]}